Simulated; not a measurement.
{"formula": "Na3Li2ReO6", "space_group": "C2/m", "property": "effective masses", "method": {"name": "r²SCAN without spin–orbit coupling or phonons, as the bare bands' conductivity masses, averaged over each edge's carriers at 300 K", "program": "The DFT code and BoltzTraP2 26.3.1", "known_error": "We have no test on bands as narrow as its holes', whose masses depend strongly on the functional, and whose real carriers often hop as small polarons, while in our tests the electrons' masses of 12 semiconductors were 8% off HSE06's."}, "notes": ["A carrier's mass is the harmonic mean over directions.", "The distance to the next band is the least at one k-point, among the states within 0.1 eV of the edge.", "Spin–orbit coupling on its heavy atoms can change the masses markedly.", "Values are capped at 50 mₑ. A heavier mass is only rough, and the interpolation's noise can make it far too light.", "Coordinates of k are in the reciprocal axes of the conventional cell.", "The remaining notes are on the crystal's structure and ground state.", "The gap in r²SCAN is typically 20 to 30% too narrow, by our tests."], "values": {"electron_mass_mₑ": 2.3, "electron_masses_by_direction_mₑ": {"at 4° from the normal to the bc plane": 2.1, "along b": 2.1, "at 4° from c": 3.0}, "electron_density_of_states_mass_mₑ": 4.3, "effective_density_of_conduction_states_at_300_K_per_cm3": 2.2e+20, "conduction_bottom_at": "zone-boundary point k = (0.5, 0.5, −0.5)", "distance_to_the_next_conduction_band_eV": 0.15, "hole_mass_mₑ": 4.6, "hole_masses_by_direction_mₑ": {"along a": 2.8, "along b": 3.5, "normal to the ab plane": "over 50"}, "hole_density_of_states_mass_mₑ": 12, "effective_density_of_valence_states_at_300_K_per_cm3": 1e+21, "valence_top_at": "near k = (0.33, 1, −0.12)", "distance_to_the_next_valence_band_eV": 0.08}, "structure": {"cell": {"a": 5.245, "b": 9.073, "c": 5.506, "beta": 108.42}, "sites": [["Na", "2a", 0, 0, 0], ["Na", "4g", 0, 0.3216, 0], ["Li", "4h", 0, 0.1663, 0.5], ["Re", "2d", 0, 0.5, 0.5], ["O", "4i", 0.2744, 0, 0.706], ["O", "8j", 0.2172, 0.3515, 0.705]], "relaxed_in": "r²SCAN", "starting_structure": "a calculated one, made by putting other elements into a structure from the Materials Project or the Crystallography Open Database and relaxing it with the learned potential PET-OMat"}, "ground_state": {"method": "r²SCAN", "program": "dft", "energy_above_hull_meV_per_atom": 11, "magnetic_order": "none"}, "notes_on_the_results": {"notes": ["Holes, whose edge lies at a point near k = (0.33, 1, −0.12): 2.77 mₑ along a, 3.50 along b and 87 normal to the ab plane, with a harmonic mean of 4.55. Their density-of-states mass, with all bands and valleys, is 11.7 mₑ. At the edge's own wavevector, the next band lies 0.22 eV lower. Among the states within 0.1 eV of the edge, that vertical distance falls to about 0.08 eV."]}, "run_times": {"this_property": ["r²SCAN single point with band energies, 2 runs (12 atoms, 84 k-points): 9 s (bands at 1 k-point) and 17 s (bands at 129 k-points) on 4 vCPUs (Intel Xeon).", "r²SCAN single point with band energies, 4 runs (12 atoms, 84 k-points): from 6 s (bands at 190 k-points) to 20 s (bands at 320 k-points) on 16 vCPUs, summing to 46 s.", "BoltzTraP2, band interpolation and Boltzmann transport (12 atoms, 8 bands, 563 irreducible k-points): 11 s on 4 vCPUs (Intel Xeon).", "Together these used 15 vCPU-minutes."]}}